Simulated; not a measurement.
{"material": "amorphous Zr₀.₉Hf₀.₁O₂ on GaN", "family": "amorphous insulators on GaN and silicon carbide", "design": {"channel": "GaN", "host": "Zr", "guest": "Hf", "share": 0.1, "nitrogen": 0}, "what": "one periodic stack of amorphous Zr₀.₉Hf₀.₁O₂ and GaN(0001), with two interfaces", "formula": "Ga120Hf4Zr31H18N120O79", "method": "Quenched from the melt with the learned potential PET-MAD, and partly relaxed in r²SCAN with the channel's inner planes held. The barriers use this stack's line-up, HSE06 edges for the channel, and dielectric-dependent PBE0 edges for the vibrating glass. The channel is two mirrored halves, whose backs are capped with hydrogen and face each other across a gap.", "check_against_measurements": {"summary": "Barriers for holes were compared with 18 photoemission values from three groups, mostly of simple oxides on GaN. A change of insulator within one group's values was 0.63 eV off, against 1.03 eV for predicting no change, but among the metal oxides alone it was hardly better than predicting no change. Barriers for electrons failed the same check (1.6 eV off, no better than no change), and oxynitrides, the interface's own dipole and the other properties are unchecked.", "properties": {"barrier for holes": {"bar": "missed, with an error in a change of 0.63 eV, where 0.5 was allowed and predicting no change gives 1.03", "least_change_taken_as_resolved": "0.65 eV"}}, "failed": {"barrier for electrons": "an error in a change of 1.63 eV, against a bar of 0.50 and 1.60 for predicting no change"}}, "caveats": ["The hybrid's gaps of these glasses can miss those of real films by about 2 eV either way. Silica's is 9.9 eV against a measured 8.9 (Afanas'ev and Stesmans, 2000), and MgO's barriers on GaN are 2.3 eV for holes and 0.1 for electrons, against a measured 1.2 and 2.8 (Supardan and colleagues, 2019)."], "caution": "Some of these results are doubtful; see the notes after them.", "against_photoemission": "This very pair wasn't compared. In the check's ZrO₂ on GaN, the insulator's conduction edge over the channel's valence edge is 0.32 eV below one group's measured value, and the barrier for holes is 0.75 eV above one group's measured value. This design may miss by another amount.", "quench_ps": 13.8, "barriers_ev": {"electrons": 1.348, "holes": 1.075}, "r2scan_gap_at_one_k_point_ev": 2.337, "largest_force_left_ev_angstrom": 0.094, "structure_from_learned_potential": {"lattice_angstrom": [[9.567, 5.524, 0.0], [-9.567, 5.524, 0.0], [0.0, 0.0, 44.379]], "sites_fractional": [["Ga", 0.9973, 0.5008, 0.6313], ["Ga", 0.1644, 0.8344, 0.6319], ["Ga", 0.9949, 0.9984, 0.6318], ["Ga", 0.1625, 0.3325, 0.631], ["Ga", 0.3282, 0.6648, 0.6312], ["Ga", 0.3289, 0.1673, 0.6311], ["Ga", 0.4956, 0.4991, 0.6333], ["Ga", 0.6588, 0.8297, 0.6294], ["Ga", 0.4974, 0.0002, 0.6319], ["Ga", 0.6689, 0.3372, 0.6352], ["Ga", 0.8293, 0.6657, 0.6349], ["Ga", 0.8292, 0.167, 0.6289], ["N", 0.1634, 0.6683, 0.6175], ["N", 0.3296, 0.0004, 0.6175], ["N", 0.1609, 0.1635, 0.6171], ["N", 0.3317, 0.4995, 0.6173], ["N", 0.4939, 0.8329, 0.6168], ["N", 0.4999, 0.334, 0.6192], ["N", 0.6636, 0.6637, 0.6184], ["N", 0.8283, 0.9978, 0.617], ["N", 0.6622, 0.1695, 0.6178], ["N", 0.8312, 0.5026, 0.6182], ["N", 0.9955, 0.831, 0.6186], ["N", 0.9974, 0.3342, 0.6168], ["Ga", 0.1663, 0.667, 0.5736], ["Ga", 0.3327, 0.9999, 0.5737], ["Ga", 0.1659, 0.1659, 0.5735], ["Ga", 0.3338, 0.5001, 0.5736], ["Ga", 0.4989, 0.8335, 0.5732], ["Ga", 0.5009, 0.3337, 0.5745], ["Ga", 0.6667, 0.6656, 0.5741], ["Ga", 0.8332, 0.9997, 0.5732], ["Ga", 0.6654, 0.1676, 0.5738], ["Ga", 0.8326, 0.5004, 0.5743], ["Ga", 0.999, 0.8323, 0.5742], ["Ga", 0.0003, 0.334, 0.5731], ["N", 0.0, 0.5, 0.5593], ["N", 0.1667, 0.8333, 0.5593], ["N", 0.0, 0.0, 0.5593], ["N", 0.1667, 0.3333, 0.5593], ["N", 0.3333, 0.6667, 0.5593], ["N", 0.3333, 0.1667, 0.5593], ["N", 0.5, 0.5, 0.5593], ["N", 0.6667, 0.8333, 0.5593], ["N", 0.5, 0.0, 0.5593], ["N", 0.6667, 0.3333, 0.5593], ["N", 0.8333, 0.6667, 0.5593], ["N", 0.8333, 0.1667, 0.5593], ["Ga", 0.0, 0.5, 0.5152], ["Ga", 0.1667, 0.8333, 0.5152], ["Ga", 0.0, 0.0, 0.5152], ["Ga", 0.1667, 0.3333, 0.5152], ["Ga", 0.3333, 0.6667, 0.5152], ["Ga", 0.3333, 0.1667, 0.5152], ["Ga", 0.5, 0.5, 0.5152], ["Ga", 0.6667, 0.8333, 0.5152], ["Ga", 0.5, 0.0, 0.5152], ["Ga", 0.6667, 0.3333, 0.5152], ["Ga", 0.8333, 0.6667, 0.5152], ["Ga", 0.8333, 0.1667, 0.5152], ["N", 0.1667, 0.6667, 0.5008], ["N", 0.3333, 1.0, 0.5008], ["N", 0.1667, 0.1667, 0.5008], ["N", 0.3333, 0.5, 0.5008], ["N", 0.5, 0.8333, 0.5008], ["N", 0.5, 0.3333, 0.5008], ["N", 0.6667, 0.6667, 0.5008], ["N", 0.8333, 1.0, 0.5008], ["N", 0.6667, 0.1667, 0.5008], ["N", 0.8333, 0.5, 0.5008], ["N", 0.0, 0.8333, 0.5008], ["N", 1.0, 0.3333, 0.5008], ["Ga", 0.1667, 0.6667, 0.4567], ["Ga", 0.3333, 1.0, 0.4567], ["Ga", 0.1667, 0.1667, 0.4567], ["Ga", 0.3333, 0.5, 0.4567], ["Ga", 0.5, 0.8333, 0.4567], ["Ga", 0.5, 0.3333, 0.4567], ["Ga", 0.6667, 0.6667, 0.4567], ["Ga", 0.8333, 1.0, 0.4567], ["Ga", 0.6667, 0.1667, 0.4567], ["Ga", 0.8333, 0.5, 0.4567], ["Ga", 0.0, 0.8333, 0.4567], ["Ga", 1.0, 0.3333, 0.4567], ["N", 0.0, 0.5, 0.4422], ["N", 0.1667, 0.8333, 0.4422], ["N", 0.0, 0.0, 0.4422], ["N", 0.1667, 0.3333, 0.4422], ["N", 0.3333, 0.6667, 0.4422], ["N", 0.3333, 0.1667, 0.4422], ["N", 0.5, 0.5, 0.4422], ["N", 0.6667, 0.8333, 0.4422], ["N", 0.5, 0.0, 0.4422], ["N", 0.6667, 0.3333, 0.4422], ["N", 0.8333, 0.6667, 0.4422], ["N", 0.8333, 0.1667, 0.4422], ["Ga", 0.0, 0.5, 0.3981], ["Ga", 0.1667, 0.8333, 0.3981], ["Ga", 0.0, 0.0, 0.3981], ["Ga", 0.1667, 0.3333, 0.3981], ["Ga", 0.3333, 0.6667, 0.3981], ["Ga", 0.3333, 0.1667, 0.3981], ["Ga", 0.5, 0.5, 0.3981], ["Ga", 0.6667, 0.8333, 0.3981], ["Ga", 0.5, 0.0, 0.3981], ["Ga", 0.6667, 0.3333, 0.3981], ["Ga", 0.8333, 0.6667, 0.3981], ["Ga", 0.8333, 0.1667, 0.3981], ["N", 0.1667, 0.6667, 0.3837], ["N", 0.3333, 1.0, 0.3837], ["N", 0.1667, 0.1667, 0.3837], ["N", 0.3333, 0.5, 0.3837], ["N", 0.5, 0.8333, 0.3837], ["N", 0.5, 0.3333, 0.3837], ["N", 0.6667, 0.6667, 0.3837], ["N", 0.8333, 1.0, 0.3837], ["N", 0.6667, 0.1667, 0.3837], ["N", 0.8333, 0.5, 0.3837], ["N", 0.0, 0.8333, 0.3837], ["N", 1.0, 0.3333, 0.3837], ["H", 0.3333, 1.0, 0.3607], ["H", 0.1667, 0.1667, 0.3607], ["H", 0.3333, 0.5, 0.3607], ["H", 0.5, 0.8333, 0.3607], ["H", 0.6667, 0.6667, 0.3607], ["H", 0.6667, 0.1667, 0.3607], ["H", 0.8333, 0.5, 0.3607], ["H", 0.0, 0.8333, 0.3607], ["H", 1.0, 0.3333, 0.3607], ["Ga", 0.0018, 0.5015, 0.0006], ["Ga", 0.1682, 0.8305, 0.0036], ["Ga", 0.003, 0.9995, 0.9996], ["Ga", 0.1712, 0.3321, 0.9986], ["Ga", 0.3343, 0.6661, 0.0004], ["Ga", 0.3365, 0.1648, 0.0022], ["Ga", 0.5026, 0.503, 0.9997], ["Ga", 0.6644, 0.8303, 0.9976], ["Ga", 0.5029, 0.0009, 0.9999], ["Ga", 0.6719, 0.3325, 0.9995], ["Ga", 0.8356, 0.6671, 0.9995], ["Ga", 0.8386, 0.1662, 0.9984], ["N", 0.169, 0.6644, 0.0157], ["N", 0.3367, 0.9988, 0.0155], ["N", 0.1685, 0.1659, 0.0149], ["N", 0.334, 0.4991, 0.0142], ["N", 0.5008, 0.8322, 0.0142], ["N", 0.5042, 0.3353, 0.0137], ["N", 0.6687, 0.6681, 0.0136], ["N", 0.8333, 0.9962, 0.013], ["N", 0.6726, 0.1667, 0.0143], ["N", 0.8357, 0.5013, 0.0151], ["N", 0.0008, 0.8332, 0.0147], ["N", 0.0037, 0.3333, 0.0129], ["Ga", 0.1671, 0.6657, 0.0592], ["Ga", 0.3346, 0.0002, 0.0592], ["Ga", 0.1664, 0.1666, 0.0585], ["Ga", 0.3331, 0.4995, 0.0582], ["Ga", 0.5005, 0.8333, 0.0581], ["Ga", 0.5014, 0.3344, 0.0582], ["Ga", 0.6671, 0.6674, 0.0579], ["Ga", 0.8329, 0.9992, 0.0576], ["Ga", 0.668, 0.1669, 0.0581], ["Ga", 0.8336, 0.5004, 0.0584], ["Ga", 0.9993, 0.8333, 0.0586], ["Ga", 0.0004, 0.333, 0.0578], ["N", 0.0, 0.5, 0.0729], ["N", 0.1667, 0.8333, 0.0729], ["N", 0.0, 0.0, 0.0729], ["N", 0.1667, 0.3333, 0.0729], ["N", 0.3333, 0.6667, 0.0729], ["N", 0.3333, 0.1667, 0.0729], ["N", 0.5, 0.5, 0.0729], ["N", 0.6667, 0.8333, 0.0729], ["N", 0.5, 0.0, 0.0729], ["N", 0.6667, 0.3333, 0.0729], ["N", 0.8333, 0.6667, 0.0729], ["N", 0.8333, 0.1667, 0.0729], ["Ga", 0.0, 0.5, 0.117], ["Ga", 0.1667, 0.8333, 0.117], ["Ga", 0.0, 0.0, 0.117], ["Ga", 0.1667, 0.3333, 0.117], ["Ga", 0.3333, 0.6667, 0.117], ["Ga", 0.3333, 0.1667, 0.117], ["Ga", 0.5, 0.5, 0.117], ["Ga", 0.6667, 0.8333, 0.117], ["Ga", 0.5, 0.0, 0.117], ["Ga", 0.6667, 0.3333, 0.117], ["Ga", 0.8333, 0.6667, 0.117], ["Ga", 0.8333, 0.1667, 0.117], ["N", 0.1667, 0.6667, 0.1315], ["N", 0.3333, 1.0, 0.1315], ["N", 0.1667, 0.1667, 0.1315], ["N", 0.3333, 0.5, 0.1315], ["N", 0.5, 0.8333, 0.1315], ["N", 0.5, 0.3333, 0.1315], ["N", 0.6667, 0.6667, 0.1315], ["N", 0.8333, 1.0, 0.1315], ["N", 0.6667, 0.1667, 0.1315], ["N", 0.8333, 0.5, 0.1315], ["N", 0.0, 0.8333, 0.1315], ["N", 1.0, 0.3333, 0.1315], ["Ga", 0.1667, 0.6667, 0.1756], ["Ga", 0.3333, 1.0, 0.1756], ["Ga", 0.1667, 0.1667, 0.1756], ["Ga", 0.3333, 0.5, 0.1756], ["Ga", 0.5, 0.8333, 0.1756], ["Ga", 0.5, 0.3333, 0.1756], ["Ga", 0.6667, 0.6667, 0.1756], ["Ga", 0.8333, 1.0, 0.1756], ["Ga", 0.6667, 0.1667, 0.1756], ["Ga", 0.8333, 0.5, 0.1756], ["Ga", 0.0, 0.8333, 0.1756], ["Ga", 1.0, 0.3333, 0.1756], ["N", 0.0, 0.5, 0.19], ["N", 0.1667, 0.8333, 0.19], ["N", 0.0, 0.0, 0.19], ["N", 0.1667, 0.3333, 0.19], ["N", 0.3333, 0.6667, 0.19], ["N", 0.3333, 0.1667, 0.19], ["N", 0.5, 0.5, 0.19], ["N", 0.6667, 0.8333, 0.19], ["N", 0.5, 0.0, 0.19], ["N", 0.6667, 0.3333, 0.19], ["N", 0.8333, 0.6667, 0.19], ["N", 0.8333, 0.1667, 0.19], ["Ga", 0.0, 0.5, 0.2341], ["Ga", 0.1667, 0.8333, 0.2341], ["Ga", 0.0, 0.0, 0.2341], ["Ga", 0.1667, 0.3333, 0.2341], ["Ga", 0.3333, 0.6667, 0.2341], ["Ga", 0.3333, 0.1667, 0.2341], ["Ga", 0.5, 0.5, 0.2341], ["Ga", 0.6667, 0.8333, 0.2341], ["Ga", 0.5, 0.0, 0.2341], ["Ga", 0.6667, 0.3333, 0.2341], ["Ga", 0.8333, 0.6667, 0.2341], ["Ga", 0.8333, 0.1667, 0.2341], ["N", 0.1667, 0.6667, 0.2485], ["N", 0.3333, 1.0, 0.2485], ["N", 0.1667, 0.1667, 0.2485], ["N", 0.3333, 0.5, 0.2485], ["N", 0.5, 0.8333, 0.2485], ["N", 0.5, 0.3333, 0.2485], ["N", 0.6667, 0.6667, 0.2485], ["N", 0.8333, 1.0, 0.2485], ["N", 0.6667, 0.1667, 0.2485], ["N", 0.8333, 0.5, 0.2485], ["N", 0.0, 0.8333, 0.2485], ["N", 1.0, 0.3333, 0.2485], ["H", 0.3333, 1.0, 0.2715], ["H", 0.1667, 0.1667, 0.2715], ["H", 0.3333, 0.5, 0.2715], ["H", 0.5, 0.8333, 0.2715], ["H", 0.6667, 0.6667, 0.2715], ["H", 0.6667, 0.1667, 0.2715], ["H", 0.8333, 0.5, 0.2715], ["H", 0.0, 0.8333, 0.2715], ["H", 1.0, 0.3333, 0.2715], ["O", 0.342, 0.5118, 0.7234], ["O", 0.8799, 0.1515, 0.7232], ["O", 0.8285, 0.9684, 0.7845], ["O", 0.3492, 0.7675, 0.7242], ["O", 0.0084, 0.5775, 0.9046], ["O", 0.6297, 0.6293, 0.7982], ["Zr", 0.8738, 0.3193, 0.7019], ["Zr", 0.0307, 0.1764, 0.928], ["O", 0.9227, 0.097, 0.838], ["Zr", 0.7992, 0.9843, 0.6948], ["O", 0.1297, 0.8736, 0.8083], ["O", 0.0108, 0.5309, 0.9592], ["Zr", 0.8305, 0.5098, 0.9357], ["O", 0.3368, 0.6803, 0.8393], ["O", 0.1802, 0.3109, 0.9571], ["O", 0.159, 0.0805, 0.8416], ["O", 0.1715, 0.3352, 0.8358], ["Zr", 0.5795, 0.474, 0.8733], ["O", 0.2066, 0.1593, 0.9113], ["Zr", 0.9412, 0.5863, 0.861], ["O", 0.9605, 0.97, 0.6732], ["O", 0.5332, 0.7813, 0.7834], ["O", 0.0213, 0.683, 0.7218], ["Hf", 0.5385, 0.7127, 0.8265], ["O", 0.1071, 0.0715, 0.784], ["Zr", 0.388, 0.8392, 0.8726], ["O", 0.3234, 0.6622, 0.9579], ["O", 0.8358, 0.6614, 0.958], ["O", 0.316, 0.6554, 0.6725], ["O", 0.3387, 0.1539, 0.9603], ["Zr", 0.4925, 0.914, 0.7584], ["O", 0.4853, 0.5117, 0.9578], ["O", 0.1878, 0.5619, 0.7853], ["O", 0.8214, 0.1579, 0.6704], ["O", 0.3797, 0.0035, 0.8505], ["O", 0.7353, 0.8261, 0.8485], ["O", 0.5398, 0.352, 0.9084], ["O", 0.0605, 0.4462, 0.7256], ["O", 0.0361, 0.8855, 0.9024], ["O", 0.7398, 0.5198, 0.8423], ["Zr", 0.7451, 0.0313, 0.8638], ["Zr", 0.9796, 0.1057, 0.7553], ["O", 0.4443, 0.5168, 0.8468], ["O", 0.1727, 0.8266, 0.9616], ["O", 0.7021, 0.1275, 0.8964], ["Zr", 0.1799, 0.986, 0.9365], ["O", 0.3642, 0.4611, 0.9035], ["Hf", 0.1685, 0.9321, 0.8647], ["O", 0.004, 0.4968, 0.6727], ["O", 0.5599, 0.9149, 0.8422], ["O", 0.1672, 0.9719, 0.7272], ["O", 0.3189, 0.1659, 0.6735], ["O", 0.4283, 0.0541, 0.7387], ["Zr", 0.2113, 0.4299, 0.7604], ["Zr", 0.5564, 0.1603, 0.8251], ["O", 0.6345, 0.8218, 0.9555], ["Zr", 0.8279, 0.8006, 0.8885], ["Zr", 0.3123, 0.2728, 0.821], ["O", 0.7028, 0.3464, 0.959], ["Zr", 0.3428, 0.0226, 0.6966], ["O", 0.4784, 0.0026, 0.6728], ["O", 0.628, 0.8897, 0.7282], ["O", 0.3896, 0.1625, 0.7915], ["O", 0.8257, 0.6707, 0.6776], ["O", 0.156, 0.7435, 0.8564], ["O", 0.308, 0.8492, 0.78], ["Hf", 0.9941, 0.8286, 0.7029], ["O", 0.7146, 0.4939, 0.7497], ["Zr", 0.3791, 0.3259, 0.9335], ["O", 0.5256, 0.0169, 0.9593], ["Zr", 0.477, 0.6632, 0.9275], ["O", 0.1656, 0.2428, 0.7342], ["O", 0.8475, 0.9899, 0.9019], ["O", 0.4805, 0.318, 0.7214], ["O", 0.6357, 0.827, 0.671], ["O", 0.2924, 0.6493, 0.8996], ["O", 0.9627, 0.5885, 0.8112], ["Zr", 0.7734, 0.5562, 0.796], ["O", 0.5825, 0.0866, 0.7845], ["O", 0.0368, 0.4643, 0.8507], ["O", 0.706, 0.3719, 0.6764], ["O", 0.66, 0.3401, 0.7976], ["O", 0.0105, 0.2756, 0.7803], ["Zr", 0.7093, 0.7759, 0.7626], ["O", 0.7962, 0.5882, 0.8941], ["Zr", 0.5779, 0.2629, 0.7564], ["Zr", 0.1746, 0.6804, 0.9329], ["O", 0.6211, 0.664, 0.8976], ["O", 0.9522, 0.7981, 0.8516], ["O", 0.7568, 0.2058, 0.8375], ["O", 0.0739, 0.3177, 0.8967], ["O", 0.2698, 0.8898, 0.9053], ["Zr", 0.1785, 0.7014, 0.8106], ["O", 0.0287, 0.0069, 0.9578], ["O", 0.8849, 0.9068, 0.7284], ["O", 0.3339, 0.3872, 0.785], ["O", 0.5383, 0.8554, 0.9028], ["O", 0.478, 0.2896, 0.8449], ["Zr", 0.6665, 0.0162, 0.9341], ["O", 0.8789, 0.7685, 0.7823], ["O", 0.1656, 0.8453, 0.675], ["O", 0.1741, 0.3229, 0.6713], ["O", 0.7229, 0.2681, 0.7305], ["Hf", 0.1504, 0.6273, 0.7041], ["Zr", 0.6584, 0.4977, 0.7051], ["Zr", 0.2363, 0.9895, 0.7718], ["O", 0.8583, 0.148, 0.9562], ["Zr", 0.2262, 0.4679, 0.8715], ["O", 0.6278, 0.6574, 0.7239], ["Zr", 0.4794, 0.701, 0.703], ["Zr", 0.3057, 0.3283, 0.7005], ["O", 0.4947, 0.4984, 0.676], ["Zr", 0.9632, 0.9339, 0.8153], ["Zr", 0.9698, 0.2891, 0.8242]]}, "structure_after_r2scan": {"lattice_angstrom": [[9.567, 5.524, 0.0], [-9.567, 5.524, 0.0], [0.0, 0.0, 44.379]], "sites_fractional": [["Ga", 0.9985, 0.501, 0.6317], ["Ga", 0.1662, 0.8356, 0.632], ["Ga", 0.9961, 0.9988, 0.6318], ["Ga", 0.1643, 0.3332, 0.6314], ["Ga", 0.3297, 0.6653, 0.6315], ["Ga", 0.3301, 0.1681, 0.6312], ["Ga", 0.4976, 0.5, 0.6336], ["Ga", 0.6598, 0.8302, 0.6297], ["Ga", 0.4986, 0.0013, 0.6322], ["Ga", 0.6704, 0.3378, 0.6355], ["Ga", 0.8312, 0.6664, 0.635], ["Ga", 0.8304, 0.1674, 0.6292], ["N", 0.1647, 0.6687, 0.6178], ["N", 0.3311, 0.0016, 0.6176], ["N", 0.1622, 0.1642, 0.6173], ["N", 0.3335, 0.5003, 0.6175], ["N", 0.495, 0.8337, 0.617], ["N", 0.5013, 0.3347, 0.6193], ["N", 0.6654, 0.6647, 0.6185], ["N", 0.8293, 0.9982, 0.617], ["N", 0.6636, 0.1702, 0.618], ["N", 0.8328, 0.5031, 0.6184], ["N", 0.997, 0.8315, 0.6186], ["N", 0.9989, 0.3347, 0.6171], ["Ga", 0.1664, 0.667, 0.5738], ["Ga", 0.333, 0.0001, 0.5737], ["Ga", 0.166, 0.1662, 0.5736], ["Ga", 0.334, 0.5002, 0.5738], ["Ga", 0.4989, 0.8336, 0.5734], ["Ga", 0.5011, 0.334, 0.5746], ["Ga", 0.6668, 0.6655, 0.5742], ["Ga", 0.8332, 0.9997, 0.5732], ["Ga", 0.6655, 0.1678, 0.574], ["Ga", 0.8328, 0.5005, 0.5744], ["Ga", 0.9991, 0.8323, 0.5743], ["Ga", 0.0005, 0.3341, 0.5734], ["N", 0.0, 0.5, 0.5593], ["N", 0.1667, 0.8333, 0.5593], ["N", 0.0, 0.0, 0.5593], ["N", 0.1667, 0.3333, 0.5593], ["N", 0.3333, 0.6667, 0.5593], ["N", 0.3333, 0.1667, 0.5593], ["N", 0.5, 0.5, 0.5593], ["N", 0.6667, 0.8333, 0.5593], ["N", 0.5, 0.0, 0.5593], ["N", 0.6667, 0.3333, 0.5593], ["N", 0.8333, 0.6667, 0.5593], ["N", 0.8333, 0.1667, 0.5593], ["Ga", 0.0, 0.5, 0.5152], ["Ga", 0.1667, 0.8333, 0.5152], ["Ga", 0.0, 0.0, 0.5152], ["Ga", 0.1667, 0.3333, 0.5152], ["Ga", 0.3333, 0.6667, 0.5152], ["Ga", 0.3333, 0.1667, 0.5152], ["Ga", 0.5, 0.5, 0.5152], ["Ga", 0.6667, 0.8333, 0.5152], ["Ga", 0.5, 0.0, 0.5152], ["Ga", 0.6667, 0.3333, 0.5152], ["Ga", 0.8333, 0.6667, 0.5152], ["Ga", 0.8333, 0.1667, 0.5152], ["N", 0.1667, 0.6667, 0.5008], ["N", 0.3333, 1.0, 0.5008], ["N", 0.1667, 0.1667, 0.5008], ["N", 0.3333, 0.5, 0.5008], ["N", 0.5, 0.8333, 0.5008], ["N", 0.5, 0.3333, 0.5008], ["N", 0.6667, 0.6667, 0.5008], ["N", 0.8333, 1.0, 0.5008], ["N", 0.6667, 0.1667, 0.5008], ["N", 0.8333, 0.5, 0.5008], ["N", 0.0, 0.8333, 0.5008], ["N", 1.0, 0.3333, 0.5008], ["Ga", 0.1667, 0.6667, 0.4567], ["Ga", 0.3333, 1.0, 0.4567], ["Ga", 0.1667, 0.1667, 0.4567], ["Ga", 0.3333, 0.5, 0.4567], ["Ga", 0.5, 0.8333, 0.4567], ["Ga", 0.5, 0.3333, 0.4567], ["Ga", 0.6667, 0.6667, 0.4567], ["Ga", 0.8333, 1.0, 0.4567], ["Ga", 0.6667, 0.1667, 0.4567], ["Ga", 0.8333, 0.5, 0.4567], ["Ga", 0.0, 0.8333, 0.4567], ["Ga", 1.0, 0.3333, 0.4567], ["N", 0.0, 0.5, 0.4422], ["N", 0.1667, 0.8333, 0.4422], ["N", 0.0, 0.0, 0.4422], ["N", 0.1667, 0.3333, 0.4422], ["N", 0.3333, 0.6667, 0.4422], ["N", 0.3333, 0.1667, 0.4422], ["N", 0.5, 0.5, 0.4422], ["N", 0.6667, 0.8333, 0.4422], ["N", 0.5, 0.0, 0.4422], ["N", 0.6667, 0.3333, 0.4422], ["N", 0.8333, 0.6667, 0.4422], ["N", 0.8333, 0.1667, 0.4422], ["Ga", 0.0, 0.5, 0.3981], ["Ga", 0.1667, 0.8333, 0.3981], ["Ga", 0.0, 0.0, 0.3981], ["Ga", 0.1667, 0.3333, 0.3981], ["Ga", 0.3333, 0.6667, 0.3981], ["Ga", 0.3333, 0.1667, 0.3981], ["Ga", 0.5, 0.5, 0.3981], ["Ga", 0.6667, 0.8333, 0.3981], ["Ga", 0.5, 0.0, 0.3981], ["Ga", 0.6667, 0.3333, 0.3981], ["Ga", 0.8333, 0.6667, 0.3981], ["Ga", 0.8333, 0.1667, 0.3981], ["N", 0.1667, 0.6667, 0.3837], ["N", 0.3333, 1.0, 0.3837], ["N", 0.1667, 0.1667, 0.3837], ["N", 0.3333, 0.5, 0.3837], ["N", 0.5, 0.8333, 0.3837], ["N", 0.5, 0.3333, 0.3837], ["N", 0.6667, 0.6667, 0.3837], ["N", 0.8333, 1.0, 0.3837], ["N", 0.6667, 0.1667, 0.3837], ["N", 0.8333, 0.5, 0.3837], ["N", 0.0, 0.8333, 0.3837], ["N", 1.0, 0.3333, 0.3837], ["H", 0.3333, 1.0, 0.3607], ["H", 0.1667, 0.1667, 0.3607], ["H", 0.3333, 0.5, 0.3607], ["H", 0.5, 0.8333, 0.3607], ["H", 0.6667, 0.6667, 0.3607], ["H", 0.6667, 0.1667, 0.3607], ["H", 0.8333, 0.5, 0.3607], ["H", 0.0, 0.8333, 0.3607], ["H", 1.0, 0.3333, 0.3607], ["Ga", 0.0013, 0.5017, 0.0007], ["Ga", 0.1678, 0.8308, 0.0034], ["Ga", 0.0034, 0.9995, 0.9995], ["Ga", 0.1708, 0.332, 0.9989], ["Ga", 0.3342, 0.6662, 0.0005], ["Ga", 0.3364, 0.1652, 0.0023], ["Ga", 0.5022, 0.5034, 0.0001], ["Ga", 0.6644, 0.831, 0.9978], ["Ga", 0.503, 0.001, 1.0], ["Ga", 0.6722, 0.3327, 0.9998], ["Ga", 0.8349, 0.6666, 0.9998], ["Ga", 0.8386, 0.1666, 0.9986], ["N", 0.1689, 0.665, 0.0156], ["N", 0.3365, 0.999, 0.0154], ["N", 0.1686, 0.1659, 0.015], ["N", 0.3337, 0.4992, 0.0144], ["N", 0.5007, 0.8324, 0.0143], ["N", 0.5043, 0.3357, 0.0138], ["N", 0.6687, 0.6687, 0.0138], ["N", 0.8341, 0.9969, 0.013], ["N", 0.6727, 0.1666, 0.0144], ["N", 0.8358, 0.5016, 0.0153], ["N", 0.0007, 0.8331, 0.0147], ["N", 0.0036, 0.3337, 0.0131], ["Ga", 0.1671, 0.6659, 0.0591], ["Ga", 0.3345, 0.0001, 0.059], ["Ga", 0.1664, 0.1666, 0.0585], ["Ga", 0.3329, 0.4996, 0.0583], ["Ga", 0.5004, 0.8333, 0.0581], ["Ga", 0.5013, 0.3344, 0.0582], ["Ga", 0.6671, 0.6675, 0.058], ["Ga", 0.8329, 0.9992, 0.0575], ["Ga", 0.6679, 0.1669, 0.0581], ["Ga", 0.8336, 0.5004, 0.0586], ["Ga", 0.9993, 0.8333, 0.0586], ["Ga", 0.0004, 0.3331, 0.0578], ["N", 0.0, 0.5, 0.0729], ["N", 0.1667, 0.8333, 0.0729], ["N", 0.0, 0.0, 0.0729], ["N", 0.1667, 0.3333, 0.0729], ["N", 0.3333, 0.6667, 0.0729], ["N", 0.3333, 0.1667, 0.0729], ["N", 0.5, 0.5, 0.0729], ["N", 0.6667, 0.8333, 0.0729], ["N", 0.5, 0.0, 0.0729], ["N", 0.6667, 0.3333, 0.0729], ["N", 0.8333, 0.6667, 0.0729], ["N", 0.8333, 0.1667, 0.0729], ["Ga", 0.0, 0.5, 0.117], ["Ga", 0.1667, 0.8333, 0.117], ["Ga", 0.0, 0.0, 0.117], ["Ga", 0.1667, 0.3333, 0.117], ["Ga", 0.3333, 0.6667, 0.117], ["Ga", 0.3333, 0.1667, 0.117], ["Ga", 0.5, 0.5, 0.117], ["Ga", 0.6667, 0.8333, 0.117], ["Ga", 0.5, 0.0, 0.117], ["Ga", 0.6667, 0.3333, 0.117], ["Ga", 0.8333, 0.6667, 0.117], ["Ga", 0.8333, 0.1667, 0.117], ["N", 0.1667, 0.6667, 0.1315], ["N", 0.3333, 1.0, 0.1315], ["N", 0.1667, 0.1667, 0.1315], ["N", 0.3333, 0.5, 0.1315], ["N", 0.5, 0.8333, 0.1315], ["N", 0.5, 0.3333, 0.1315], ["N", 0.6667, 0.6667, 0.1315], ["N", 0.8333, 1.0, 0.1315], ["N", 0.6667, 0.1667, 0.1315], ["N", 0.8333, 0.5, 0.1315], ["N", 0.0, 0.8333, 0.1315], ["N", 1.0, 0.3333, 0.1315], ["Ga", 0.1667, 0.6667, 0.1756], ["Ga", 0.3333, 1.0, 0.1756], ["Ga", 0.1667, 0.1667, 0.1756], ["Ga", 0.3333, 0.5, 0.1756], ["Ga", 0.5, 0.8333, 0.1756], ["Ga", 0.5, 0.3333, 0.1756], ["Ga", 0.6667, 0.6667, 0.1756], ["Ga", 0.8333, 1.0, 0.1756], ["Ga", 0.6667, 0.1667, 0.1756], ["Ga", 0.8333, 0.5, 0.1756], ["Ga", 0.0, 0.8333, 0.1756], ["Ga", 1.0, 0.3333, 0.1756], ["N", 0.0, 0.5, 0.19], ["N", 0.1667, 0.8333, 0.19], ["N", 0.0, 0.0, 0.19], ["N", 0.1667, 0.3333, 0.19], ["N", 0.3333, 0.6667, 0.19], ["N", 0.3333, 0.1667, 0.19], ["N", 0.5, 0.5, 0.19], ["N", 0.6667, 0.8333, 0.19], ["N", 0.5, 0.0, 0.19], ["N", 0.6667, 0.3333, 0.19], ["N", 0.8333, 0.6667, 0.19], ["N", 0.8333, 0.1667, 0.19], ["Ga", 0.0, 0.5, 0.2341], ["Ga", 0.1667, 0.8333, 0.2341], ["Ga", 0.0, 0.0, 0.2341], ["Ga", 0.1667, 0.3333, 0.2341], ["Ga", 0.3333, 0.6667, 0.2341], ["Ga", 0.3333, 0.1667, 0.2341], ["Ga", 0.5, 0.5, 0.2341], ["Ga", 0.6667, 0.8333, 0.2341], ["Ga", 0.5, 0.0, 0.2341], ["Ga", 0.6667, 0.3333, 0.2341], ["Ga", 0.8333, 0.6667, 0.2341], ["Ga", 0.8333, 0.1667, 0.2341], ["N", 0.1667, 0.6667, 0.2485], ["N", 0.3333, 1.0, 0.2485], ["N", 0.1667, 0.1667, 0.2485], ["N", 0.3333, 0.5, 0.2485], ["N", 0.5, 0.8333, 0.2485], ["N", 0.5, 0.3333, 0.2485], ["N", 0.6667, 0.6667, 0.2485], ["N", 0.8333, 1.0, 0.2485], ["N", 0.6667, 0.1667, 0.2485], ["N", 0.8333, 0.5, 0.2485], ["N", 0.0, 0.8333, 0.2485], ["N", 1.0, 0.3333, 0.2485], ["H", 0.3333, 1.0, 0.2715], ["H", 0.1667, 0.1667, 0.2715], ["H", 0.3333, 0.5, 0.2715], ["H", 0.5, 0.8333, 0.2715], ["H", 0.6667, 0.6667, 0.2715], ["H", 0.6667, 0.1667, 0.2715], ["H", 0.8333, 0.5, 0.2715], ["H", 0.0, 0.8333, 0.2715], ["H", 1.0, 0.3333, 0.2715], ["O", 0.3439, 0.5132, 0.7237], ["O", 0.8853, 0.1521, 0.723], ["O", 0.8314, 0.9701, 0.7843], ["O", 0.3515, 0.7658, 0.7249], ["O", 0.0074, 0.5774, 0.9049], ["O", 0.6326, 0.6313, 0.7987], ["Zr", 0.8764, 0.3187, 0.7023], ["Zr", 0.0307, 0.1754, 0.9283], ["O", 0.9242, 0.0979, 0.8382], ["Zr", 0.8018, 0.9843, 0.6948], ["O", 0.135, 0.8772, 0.8097], ["O", 0.0093, 0.5301, 0.9594], ["Zr", 0.8269, 0.5071, 0.9356], ["O", 0.3384, 0.6809, 0.8399], ["O", 0.1796, 0.3108, 0.9575], ["O", 0.1634, 0.086, 0.8416], ["O", 0.1733, 0.3364, 0.8367], ["Zr", 0.5833, 0.4768, 0.8739], ["O", 0.2102, 0.1629, 0.9116], ["Zr", 0.9429, 0.5875, 0.8612], ["O", 0.9625, 0.9707, 0.6731], ["O", 0.5375, 0.7849, 0.7839], ["O", 0.0254, 0.6842, 0.7217], ["Hf", 0.5402, 0.7139, 0.8267], ["O", 0.1089, 0.0695, 0.7838], ["Zr", 0.3879, 0.8403, 0.873], ["O", 0.3224, 0.6621, 0.9584], ["O", 0.8337, 0.6577, 0.9584], ["O", 0.3189, 0.6571, 0.6728], ["O", 0.3406, 0.1568, 0.9605], ["Zr", 0.4941, 0.9141, 0.7584], ["O", 0.4836, 0.5124, 0.9585], ["O", 0.1865, 0.5581, 0.7865], ["O", 0.8218, 0.1571, 0.6707], ["O", 0.382, 0.0057, 0.8511], ["O", 0.7351, 0.8273, 0.8488], ["O", 0.5479, 0.3606, 0.9101], ["O", 0.0631, 0.4464, 0.7262], ["O", 0.0387, 0.893, 0.902], ["O", 0.7422, 0.5204, 0.8426], ["Zr", 0.7461, 0.0335, 0.8639], ["Zr", 0.9844, 0.1054, 0.755], ["O", 0.4466, 0.5174, 0.847], ["O", 0.1709, 0.8271, 0.9615], ["O", 0.7001, 0.1288, 0.8963], ["Zr", 0.1844, 0.9884, 0.936], ["O", 0.3665, 0.4632, 0.9037], ["Hf", 0.1708, 0.9351, 0.8641], ["O", 0.0065, 0.4969, 0.6732], ["O", 0.5602, 0.9166, 0.8428], ["O", 0.1697, 0.9726, 0.7276], ["O", 0.3216, 0.1683, 0.6736], ["O", 0.4292, 0.0546, 0.7392], ["Zr", 0.2133, 0.4303, 0.7608], ["Zr", 0.5588, 0.1612, 0.8256], ["O", 0.6345, 0.8233, 0.9559], ["Zr", 0.8298, 0.8044, 0.8886], ["Zr", 0.3185, 0.2786, 0.822], ["O", 0.7041, 0.3443, 0.9596], ["Zr", 0.3452, 0.0259, 0.697], ["O", 0.4795, 0.0051, 0.6731], ["O", 0.6306, 0.8906, 0.7284], ["O", 0.3908, 0.1631, 0.7928], ["O", 0.829, 0.6708, 0.6778], ["O", 0.1576, 0.7445, 0.8568], ["O", 0.3092, 0.848, 0.7803], ["Hf", 0.9985, 0.8297, 0.7028], ["O", 0.7176, 0.4945, 0.7498], ["Zr", 0.3806, 0.3284, 0.9337], ["O", 0.5246, 0.015, 0.9594], ["Zr", 0.4778, 0.665, 0.9278], ["O", 0.1713, 0.2447, 0.7346], ["O", 0.8449, 0.9915, 0.9026], ["O", 0.4827, 0.3184, 0.7216], ["O", 0.6381, 0.8268, 0.6713], ["O", 0.2921, 0.65, 0.9001], ["O", 0.9652, 0.5905, 0.8116], ["Zr", 0.7753, 0.5566, 0.7964], ["O", 0.5824, 0.0863, 0.7849], ["O", 0.0376, 0.4644, 0.8513], ["O", 0.7067, 0.3718, 0.6767], ["O", 0.6594, 0.3409, 0.7979], ["O", 0.0148, 0.2737, 0.7805], ["Zr", 0.712, 0.7772, 0.763], ["O", 0.799, 0.5929, 0.8941], ["Zr", 0.5803, 0.2632, 0.7567], ["Zr", 0.1731, 0.6792, 0.9332], ["O", 0.6231, 0.6675, 0.8983], ["O", 0.954, 0.8014, 0.8517], ["O", 0.7597, 0.2075, 0.8375], ["O", 0.0751, 0.3183, 0.8974], ["O", 0.2709, 0.8926, 0.9054], ["Zr", 0.1802, 0.7016, 0.811], ["O", 0.0317, 0.0075, 0.9578], ["O", 0.8874, 0.9066, 0.7285], ["O", 0.336, 0.3897, 0.7858], ["O", 0.5364, 0.8564, 0.9036], ["O", 0.4823, 0.2913, 0.8463], ["Zr", 0.6674, 0.0185, 0.9341], ["O", 0.8811, 0.7696, 0.783], ["O", 0.1684, 0.8496, 0.6749], ["O", 0.1753, 0.3254, 0.6718], ["O", 0.7261, 0.267, 0.7312], ["Hf", 0.1537, 0.6263, 0.7044], ["Zr", 0.6615, 0.4989, 0.7054], ["Zr", 0.2398, 0.9905, 0.7724], ["O", 0.8587, 0.1479, 0.9564], ["Zr", 0.2268, 0.4692, 0.8721], ["O", 0.6299, 0.6574, 0.7243], ["Zr", 0.4824, 0.7016, 0.7033], ["Zr", 0.3088, 0.3306, 0.7006], ["O", 0.4974, 0.4998, 0.6763], ["Zr", 0.9654, 0.9364, 0.8155], ["Zr", 0.9734, 0.2908, 0.8242]]}, "definitions": "The barrier for holes is the channel's valence edge less the insulator's, and that for electrons is the insulator's conduction edge less the channel's. By our own rule, the glass's valence edge passes over one filled level for every 20 anions, which in oxides usually puts it 0.2 to 0.7 eV under the highest, and with nitrogen can put it further. Its conduction edge passes over up to as many empty levels that are spread over fewer than ten atoms.", "notes_on_the_results": {"known_limit": "Against 12 measured cases on GaN and SiC, ten of this method's conduction edges were within about 0.8 eV, as often high as low. MgO's was about 3 eV too low, and that of an oxide of Al and Ti 1.5 eV too high. So a change in the barrier for electrons between insulators was no better than predicting none. "}, "run_times": ["r²SCAN and HSE06 on the channel's crystal (4 atoms): 11 s on 16 vCPUs (Intel Xeon).", "melt, quench and vibrations of the glass with PET-MAD, 6 runs (99 atoms): 2,124 to 2,845 s each on 4 vCPUs (AMD EPYC).", "r²SCAN relaxation of the glass in the DFT code, 6 runs (99 atoms): 138 to 307 s each on 16 vCPUs (AMD EPYC).", "levels of the glass in the DFT code, once with HSE06 and twice with dielectric-dependent PBE0, 6 runs (99 atoms): 221 to 571 s each on 16 vCPUs (AMD EPYC, Intel Xeon).", "melt and quench of the insulator on the channel with PET-MAD, 10 runs (282 atoms): 1,167 to 2,170 s each on 16 vCPUs (AMD EPYC, Intel Xeon).", "r²SCAN relaxation of the stack in the DFT code, 10 runs (372 atoms): 311 to 715 s each on 16 vCPUs (AMD EPYC, Intel Xeon)."]}